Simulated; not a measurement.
{"formula": "BaMoF7", "space_group": "P2_1/m", "property": "electronic permittivity and Born charges", "method": {"name": "HSE06 perturbation theory, with the ions held, on the structure from r²SCAN+U (U = 2.7 eV on Mo), in its magnetic order", "program": "dft", "known_error": "In our tests of HSE06 on 15 magnetic insulators, beside four in which it gave no value or didn't finish, the electronic permittivity was typically 6% from the measured one, and no crystal's mean error was much over 10%, except in two compounds of Eu, whose values were 20 and 51% too high, but no tested crystal had a moment on a 4d or 5d metal."}, "notes": ["The indices and the reflectance, at normal incidence, hold well below the gap and above the vibrations, and the polarisability is by Clausius and Mossotti's relation. A single permittivity is a mean over directions, and the single index and the reflectance follow from the mean electronic permittivity. The principal indices are listed lowest first, and the birefringence is their spread.", "Tensors have x along a and y in the plane of a and b, and a Born tensor is that of the atom at its site's listed position, with a row for each direction of the field. An element's sites are numbered in the structure's order.", "The remaining notes are on the crystal's structure and ground state.", "The gap in r²SCAN+U may be too narrow, but a U on Mo or W can also open a gap in a crystal that is really a metal.", "r²SCAN+U can choose the wrong magnetic order, or give one to a crystal that really has none.", "A U can give moments to a compound with one d electron that really has none, as it does the metal SrVO₃, and VO₂, whose ions really pair."], "caution": "Some of these results are doubtful; see the notes after them.", "structure": {"cell": {"a": 5.006, "b": 7.483, "c": 6.909, "beta": 94.16}, "sites": [["Ba", "2e", 0.0351, 0.25, 0.3015], ["Mo", "2e", 0.4556, 0.25, 0.776], ["F", "2e", 0.1513, 0.25, 0.9329], ["F", "2e", 0.5789, 0.25, 0.5125], ["F", "2e", 0.6144, 0.25, 0.0428], ["F", "4f", 0.1984, 0.0802, 0.6439], ["F", "4f", 0.3272, 0.5408, 0.2062]], "relaxed_in": "r²SCAN+U (U = 2.7 eV on Mo)", "starting_structure": "a guess, made by putting other elements into another crystal's structure, and relaxing or resizing it with learned potentials"}, "values": {"electronic_permittivity": 2.5, "refractive_index": 1.58, "principal_refractive_indices": [1.569, 1.57, 1.603], "birefringence": 0.034, "reflectance_below_the_gap": 0.051, "electronic_polarisability_Å3_per_formula_unit": 10.3, "electronic_permittivity_tensor": [[2.47, 0, 0.03], [0, 2.46, 0], [0.03, 0, 2.56]], "born_charges_e": [{"site": "Ba", "mean": 2.94, "tensor": [[2.82, 0, -0.08], [0, 2.9, 0], [0.12, 0, 3.09]]}, {"site": "Mo", "mean": 4.91, "tensor": [[4.8, 0, 0.35], [0, 4.94, 0], [0.14, 0, 4.98]]}, {"site": "F1", "mean": -1.07, "tensor": [[-1.37, 0, 0.7], [0, -0.47, 0], [0.76, 0, -1.36]]}, {"site": "F2", "mean": -1.13, "tensor": [[-0.99, 0, 0.52], [0, -0.64, 0], [0.52, 0, -1.76]]}, {"site": "F3", "mean": -1.07, "tensor": [[-0.87, 0, -0.61], [0, -0.45, 0], [-0.58, 0, -1.89]]}, {"site": "F4", "mean": -1.2, "tensor": [[-1.14, -0.59, -0.44], [-0.54, -1.42, -0.32], [-0.43, -0.29, -1.02]]}, {"site": "F5", "mean": -1.09, "tensor": [[-1.05, -0.79, 0], [-0.74, -1.72, 0.14], [-0.04, -0.08, -0.5]]}]}, "ground_state": {"method": "r²SCAN+U", "program": "dft", "energy_above_hull_meV_per_atom": 0, "magnetic_order": "ferromagnetic", "kind_of_order_is_decided_in_this_method": false}, "notes_on_the_results": {"notes": ["The structure's stability wasn't tested in HSE06. In r²SCAN+U a vibration at Γ is imaginary, at 41i cm⁻¹.", "The remaining notes are on the crystal's structure and ground state.", "Learned potentials relaxed some other structures of this formula and put them higher, and DFT didn't calculate them, so one may still be lower.", "The magnetic order is undecided, since the lowest states are too close to rank with confidence.", "The gap depends on the order: in r²SCAN+U and on the same k-points, another state, with opposed spins and no net moment, has a gap that is 0.06 eV wider."]}, "run_times": {"this_property": ["HSE06 single point (18 atoms, 20 k-points, spin-polarised): 2.4 min on 16 vCPUs (Intel Xeon).", "HSE06 DFPT permittivity and Born charges with their ground state (18 atoms, 20 k-points, further k-points of its own for the field's response, spin-polarised): 13 min on 32 vCPUs (Intel Xeon).", "Together these used 7.3 vCPU-hours."]}}